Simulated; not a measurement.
{"conductor": "Ta (bcc)", "space_group": "Im-3m (229)", "shape": "a free-standing (110) film", "atoms_in_the_bare_cut's_repeat": "Ta8", "nominal_thickness_nm_at_r²SCAN's_lattice": 1.87, "series": ["The (110) films of Ta (bcc)", "Conductors' bare films of about 1.8 nm in thickness"], "about": "The ballistic conductance counts the channels that are open along the current, with the atoms at rest. It's the most that this perfect periodic structure could pass, with ideal contacts, and isn't a resistivity: a real line conducts far less once it's longer than a mean free path, and roughness can scatter its surface's states most.", "method": "Plane-wave PAW DFT in VASP, in r²SCAN, PBEsol, RPBE and PBEsol+SOC, at 450 eV, with the datasets Ta_pv, about 15 Å of vacuum and no dipole correction. The structure is r²SCAN's, and in PBEsol and RPBE it's scaled evenly to that method's own bulk volume, without being relaxed again. PBEsol+SOC adds spin–orbit coupling to PBEsol's converged potential, without further self-consistency. The self-consistent run, which gives the work function, has a Gaussian smearing of 0.06 eV, and k-points that span 60 Å or more. In its fixed potential we took the bands and their slopes at 2424 k-points in r²SCAN, on a mesh that is 3 times as fine near the Fermi level. Our own script then continued each level linearly across its cell of that mesh, found the chemical potential at 300 K, and averaged the number of open channels over the electrons' energies. The bulk's values are calculated likewise, along the same direction. The nominal thickness is that of a layer that holds the conductor's atoms at the bulk's mean volume for an atom. The excess energy is at 0 K, over as much of the bulk crystal as its atoms make. 1 fΩ m² is 10⁻¹⁵ Ω m², and one quantum is 77.5 µS.", "structure_found_by": "It's a flat cut through the crystal. It keeps r²SCAN's bulk lattice along its plane, in the shortest repeat. PBEsol relaxed all its atoms, both as cut and from a shaken start with no symmetry. The shaken one ended no lower, to within 5 meV, so r²SCAN then relaxed the other. Longer repeats and other packings weren't searched, so it needn't be the lowest form, and a real film might reconstruct or break up. r²SCAN's relaxation has 0.1 eV of smearing, and k-points that span 40 Å or more. With those it also tried a start with parallel moments and one with mixed signs. No moment of 0.1 μB stayed that lowers the cell by 3 meV, so the final runs start with no spin.", "tests": "Our sums gave free electrons' exact conductance within 1% in one, two and three dimensions, but they can miscount at a node or a small gap, usually upwards, unless the mesh there is very fine. Several metals' bulk conductances are within about 1% of those that a second code, our DFT code, gave by another method, and CoSi's and CuAl2's within 3%. A finer mesh moved most tested bulks' by at most about 1%. In seven films, of Cu, Ru, Mo, NiAl, MoP, CoSi and NbAs, a cutoff of 600 eV, 5 Å more vacuum, denser k-points or a finer mesh for the bands moved r²SCAN's conductance by at most 1.1%, its excess energy by 0.4% and its work function by 0.03 eV (0.7%). ", "lab_check": "The conductance hasn't been checked against measurements. The work functions missed our check, on 24 clean faces of ten elements, in films of 1.5 nm or more, against Derry, Kern and Worth's recommended values (as arXiv:1902.07811 quotes them). On average r²SCAN's were 0.28 eV (5.9%) off, PBEsol's 0.20 eV (4.2%) and RPBE's 0.41 eV (8.7%), mostly too low, where our mark was 5%. Their changes between faces were 38 to 43% off, against a mark of 35%, though about 89% had the right sign.", "results": {"r²SCAN": {"ballistic_conductance_along": {"[1-1-1]": {"in_quanta_of_2e2_over_h_per_nm_of_width": 32.8, "per_area_of_the_cross_section_per_fOhm_m2": 1.36, "the_bulk's_per_fOhm_m2": 1.71, "over_the_bulk's": 0.796, "quanta_with_the_chemical_potential_shifted_by_eV": {"-0.2": 35.3, "-0.1": 34.2, "+0.1": 30.7, "+0.2": 29.7}, "conductivity_over_the_bulk's_if_all_states_had_one_lifetime": 0.63}, "[001]": {"in_quanta_of_2e2_over_h_per_nm_of_width": 39.9, "per_area_of_the_cross_section_per_fOhm_m2": 1.65, "the_bulk's_per_fOhm_m2": 1.76, "over_the_bulk's": 0.938, "quanta_with_the_chemical_potential_shifted_by_eV": {"-0.2": 41.5, "-0.1": 41.1, "+0.1": 37.7, "+0.2": 35.1}, "conductivity_over_the_bulk's_if_all_states_had_one_lifetime": 0.851}}, "density_of_states_at_the_chemical_potential_per_eV_and_atom_of_the_conductor": 1.23, "the_bulk's_density_of_states": 1.22, "work_function_eV": 4.83, "excess_energy_eV_per_atom": 0.307, "excess_energy_per_nominal_surface_J_m2": 2.54}, "PBEsol": {"lengths_scaled_by": 0.992, "ballistic_conductance_along": {"[1-1-1]": {"in_quanta_of_2e2_over_h_per_nm_of_width": 33.9, "per_area_of_the_cross_section_per_fOhm_m2": 1.41, "the_bulk's_per_fOhm_m2": 1.8, "over_the_bulk's": 0.786, "quanta_with_the_chemical_potential_shifted_by_eV": {"-0.2": 36.2, "-0.1": 34.6, "+0.1": 32.4, "+0.2": 30.9}, "conductivity_over_the_bulk's_if_all_states_had_one_lifetime": 0.626}, "[001]": {"in_quanta_of_2e2_over_h_per_nm_of_width": 40.9, "per_area_of_the_cross_section_per_fOhm_m2": 1.71, "the_bulk's_per_fOhm_m2": 1.85, "over_the_bulk's": 0.922, "quanta_with_the_chemical_potential_shifted_by_eV": {"-0.2": 42.8, "-0.1": 41.8, "+0.1": 38.6, "+0.2": 36.3}, "conductivity_over_the_bulk's_if_all_states_had_one_lifetime": 0.836}}, "density_of_states_at_the_chemical_potential_per_eV_and_atom_of_the_conductor": 1.25, "the_bulk's_density_of_states": 1.26, "work_function_eV": 4.83, "excess_energy_eV_per_atom": 0.307, "excess_energy_per_nominal_surface_J_m2": 2.58}, "RPBE": {"lengths_scaled_by": 1.0092, "ballistic_conductance_along": {"[1-1-1]": {"in_quanta_of_2e2_over_h_per_nm_of_width": 32.8, "per_area_of_the_cross_section_per_fOhm_m2": 1.34, "the_bulk's_per_fOhm_m2": 1.69, "over_the_bulk's": 0.795, "quanta_with_the_chemical_potential_shifted_by_eV": {"-0.2": 35.2, "-0.1": 34.0, "+0.1": 30.7, "+0.2": 29.6}, "conductivity_over_the_bulk's_if_all_states_had_one_lifetime": 0.627}, "[001]": {"in_quanta_of_2e2_over_h_per_nm_of_width": 39.8, "per_area_of_the_cross_section_per_fOhm_m2": 1.63, "the_bulk's_per_fOhm_m2": 1.74, "over_the_bulk's": 0.937, "quanta_with_the_chemical_potential_shifted_by_eV": {"-0.2": 41.3, "-0.1": 41.0, "+0.1": 37.1, "+0.2": 34.6}, "conductivity_over_the_bulk's_if_all_states_had_one_lifetime": 0.845}}, "density_of_states_at_the_chemical_potential_per_eV_and_atom_of_the_conductor": 1.34, "the_bulk's_density_of_states": 1.33, "work_function_eV": 4.6, "excess_energy_eV_per_atom": 0.273, "excess_energy_per_nominal_surface_J_m2": 2.22}, "PBEsol+SOC": {"lengths_scaled_by": 0.992, "ballistic_conductance_along": {"[1-1-1]": {"in_quanta_of_2e2_over_h_per_nm_of_width": 33.3, "per_area_of_the_cross_section_per_fOhm_m2": 1.39, "the_bulk's_per_fOhm_m2": 1.81, "over_the_bulk's": 0.765, "quanta_with_the_chemical_potential_shifted_by_eV": {"-0.2": 35.1, "-0.1": 33.6, "+0.1": 31.7, "+0.2": 29.9}, "conductivity_over_the_bulk's_if_all_states_had_one_lifetime": 0.6}, "[001]": {"in_quanta_of_2e2_over_h_per_nm_of_width": 40.7, "per_area_of_the_cross_section_per_fOhm_m2": 1.7, "the_bulk's_per_fOhm_m2": 1.86, "over_the_bulk's": 0.912, "quanta_with_the_chemical_potential_shifted_by_eV": {"-0.2": 42.8, "-0.1": 41.7, "+0.1": 38.4, "+0.2": 36.1}, "conductivity_over_the_bulk's_if_all_states_had_one_lifetime": 0.823}}, "density_of_states_at_the_chemical_potential_per_eV_and_atom_of_the_conductor": 1.28, "the_bulk's_density_of_states": 1.3}}, "agreement_on_the_conductance_per_area": {"[1-1-1]": {"range_across_methods_as_percent_of_their_mean": 5, "it_is": "below the bulk's in every method"}, "[001]": {"range_across_methods_as_percent_of_their_mean": 4, "it_is": "below the bulk's in every method"}}, "inside_the_film": {"about": "In r²SCAN. The shares of the conductance along [1-1-1] weigh each state by its projections on the atoms' spheres, which favour d orbitals.", "layers": 8, "spacings_of_the_top_layers_in_the_bulk_and_here_A": [[2.34, 2.229], [2.34, 2.34], [2.34, 2.336]], "percent_of_the_conductance_by_layer_from_the_top": [["Ta", 13.3], ["Ta", 10.4], ["Ta", 13.1], ["Ta", 13.3], ["Ta", 13.3], ["Ta", 13.1], ["Ta", 10.4], ["Ta", 13.3]]}, "structure_in_r²SCAN": {"repeat_A": [[2.8655, 0.0, 0.0], [-0.9551, 2.7016, 0.0]], "currents'_directions": {"[1-1-1]": [1.0, 0.0, 0.0], "[001]": [0.577, 0.816, 0.0]}, "atoms_A": [["Ta", 0.955, 1.351, 7.625], ["Ta", 0.0, 0.0, 9.854], ["Ta", 0.955, 1.351, 12.194], ["Ta", 0.0, 0.0, 14.53], ["Ta", 0.955, 1.351, 16.87], ["Ta", 0.0, 0.0, 19.206], ["Ta", 0.955, 1.351, 21.546], ["Ta", 0.0, 0.0, 23.775]]}, "run_times": ["r²SCAN relaxation of a bulk crystal, in VASP, 2 runs (1 atoms): 11 to 31 s each on 16 vCPUs (AMD EPYC, Intel Xeon).", "r²SCAN bands of a bulk crystal, in VASP (1 atoms): 319 s on 16 vCPUs (Intel Xeon).", "PBEsol relaxation of a bulk crystal, in VASP, 2 runs (1 atoms): 5 to 12 s each on 16 vCPUs (AMD EPYC, Intel Xeon).", "PBEsol bands of a bulk crystal, in VASP (1 atoms): 77 s on 16 vCPUs (AMD EPYC).", "RPBE relaxation of a bulk crystal, in VASP, 2 runs (1 atoms): 8 to 14 s each on 16 vCPUs (AMD EPYC).", "RPBE bands of a bulk crystal, in VASP (1 atoms): 88 s on 16 vCPUs (AMD EPYC).", "PBEsol bands with spin–orbit coupling of a bulk crystal, in VASP (1 atoms): 309 s on 16 vCPUs (Intel Xeon).", "PBEsol relaxation of a film, in VASP, 2 runs (8 atoms): 132 to 395 s each on 16 vCPUs (AMD EPYC, Intel Xeon).", "r²SCAN relaxation of a film, in VASP (8 atoms): 1,000 s on 16 vCPUs (AMD EPYC).", "r²SCAN single point of a film, in VASP, 2 runs (8 atoms): 1,327 to 1,476 s each on 16 vCPUs (AMD EPYC).", "r²SCAN bands of a film, in VASP (8 atoms): 6,409 s on 16 vCPUs (AMD EPYC).", "r²SCAN single point of a bulk crystal, in VASP (1 atoms): 79 s on 16 vCPUs (AMD EPYC).", "PBEsol bands of a film, in VASP (8 atoms): 4,112 s on 16 vCPUs (AMD EPYC).", "PBEsol single point of a bulk crystal, in VASP (1 atoms): 53 s on 16 vCPUs (AMD EPYC).", "RPBE bands of a film, in VASP (8 atoms): 2,766 s on 16 vCPUs (AMD EPYC).", "RPBE single point of a bulk crystal, in VASP (1 atoms): 39 s on 16 vCPUs (AMD EPYC).", "PBEsol bands with spin–orbit coupling of a film, in VASP (8 atoms): 17,711 s on 16 vCPUs (AMD EPYC)."]}